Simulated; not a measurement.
{"formula": "CrH", "space_group": "P6_3/mmc", "property": "the elastic constants, and the bulk, shear and Young's moduli", "method": {"name": "small strains, starting from the crystal as relaxed in vdW-DF2", "program": "VASP 6.6.1", "run_in": "vdW-DF2", "as_run": ["VASP strained the relaxed crystal, in vdW-DF2."], "in_general": "The cell is strained slightly along each independent direction, its atoms are relaxed, and the elastic constants are read from the stresses, in the ground state's own method and magnetic order. The moduli are Hill's means for a dense polycrystal at 0 K. They say how a perfect crystal gives at first, and nothing of when it yields or breaks. Our DFT code, VASP or ABINIT gives the forces and stresses, and our own scripts fit the constants to them. Outside our DFT code they also relax the atoms, and they correct VASP's stress for its cutoff."}, "notes": ["VASP strained the relaxed crystal, in vdW-DF2."], "values": {"bulk_modulus_in_GPa": 215, "shear_modulus_in_GPa": 130, "Young's_modulus_in_GPa": 325}, "structure": {"cell": {"a": 2.722, "c": 4.435}, "sites": [["Cr", "2c", "1/3", "2/3", 0.25], ["H", "2a", 0, 0, 0]], "relaxed_in": "vdW-DF2", "starting_structure": "a calculated one from the Alexandria database"}, "notes_on_the_results": {"notes": ["Elastic constants in GPa (atoms relaxed under strains of about 2%, x along a and y in the plane of a and b): C₁₁ = 369, C₁₂ = 148, C₁₃ = 128, C₃₃ = 394, C₄₄ = 152.", "A polycrystal, by Hill's mean: bulk modulus 215 GPa, shear modulus 130 GPa, Young's modulus 325 GPa, Poisson's ratio 0.25."]}, "run_times": {"this_calculation": ["The learned potential PET-OMat, finite-difference Hessian to precondition DFT's relaxation, 4 runs (4 atoms): 1 to 8 s each on 4 vCPUs (Intel Xeon), summing to 18 s.", "VASP, vdW-DF2 relaxation in a fixed cell for the elastic constants, 4 runs (4 atoms, 12,393 k-points): from 69 s (1 step) to 15 min (3 steps) on 16 vCPUs (Intel Xeon), summing to 28 min.", "Together these used 7.4 vCPU-hours."]}}